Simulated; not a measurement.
{"formula": "TaFe2Pd9", "space_group": "P4/mmm", "property": "relaxed structure and formation energy", "method": {"name": "r²SCAN", "program": "dft", "known_error": "On magnetic metals in our tests, it missed measured formation enthalpies by 0.08 eV per atom and volumes by 2% on average. Its competing phases and elements may have used any of our builds. Put on one zero, their energies agreed within 0.13 meV per atom in nine of ten, but about one magnetic run in fifty ended in another state."}, "notes": ["A learned potential took the relaxation's first steps, and DFT finished it. No distortion of lower symmetry was looked for, except any that an order of spins or orbitals brings, so the crystal may be unstable against one.", "The values with spin–orbit coupling rest on a further run, with no atom moved and the spins started along c. All the others leave it out.", "The hull is built from a list of measured and predicted phases of these elements, in the same method. Most of those were relaxed by a learned potential and then loosely by DFT, which in a few left the potential's cell as it was.", "In our tests the cohesive energies of 22 transition metals missed by 0.4 eV per atom on average, and a compound carries its elements' errors in proportion.", "The states at the Fermi level are averaged over about 0.1 eV.", "A label such as Pd1 counts that element's sites, in the structure's order.", "The formation energy is relative to bcc Ta, ferromagnetic bcc Fe and fcc Pd (ferromagnetic in r²SCAN, unlike the real metal; the moments lower that metal by about 10 meV per Pd atom).", "Our list of phases has no other structure of this formula, so none was compared.", "r²SCAN puts the magnetic metals Cr, Fe and Co too low in energy beside many of their compounds, so one that has been made can seem unstable, most of all where that element is among its competing phases. In our tests, the formation energies of CoSb, Co₂P, Zr₂Co, HfCo₂, FeGe, FeSi and Cr₃Si lay about 0.1 to 0.2 eV per atom above measured ones, but those of Pt's alloys with Cr or Fe (CrPt₃, FePt, FePt₃ and Fe₃Pt) lay about as far below.", "r²SCAN can give a metal moments that are too large, or that the real one lacks, and can choose the wrong order."], "caution": "Some of these results are doubtful; see the notes after them.", "structure": {"cell": {"a": 3.886, "c": 11.681}, "sites": [["Ta", "1a", 0, 0, 0], ["Fe", "2g", 0, 0, 0.3411], ["Pd", "1c", 0.5, 0.5, 0], ["Pd", "2e", 0, 0.5, 0.5], ["Pd", "2h", 0.5, 0.5, 0.3326], ["Pd", "4i", 0, 0.5, 0.1656]], "relaxed_in": "r²SCAN", "before_relaxation": {"source": "a guess, made by putting other elements into a known structure and scaling its cell", "space_group": "P4/mmm", "cell": {"a": 3.935, "c": 11.743}, "sites": [["Ta", "1a", 0, 0, 0], ["Fe", "2g", 0, 0, 0.3399], ["Pd", "1c", 0.5, 0.5, 0], ["Pd", "2e", 0, 0.5, 0.5], ["Pd", "2h", 0.5, 0.5, 0.336], ["Pd", "4i", 0, 0.5, 0.1729]]}}, "values": {"formation_energy_eV_per_atom": -0.282, "energy_above_hull_meV_per_atom": 3, "cohesive_energy_eV_per_atom": 4.8, "band_gap_eV": 0.0, "states_at_fermi_level_per_eV_per_atom": 0.26, "unenhanced_sommerfeld_coefficient_mJ_per_K2_per_mol_of_atoms": 0.61, "density_g_per_cm3": 11.77, "volume_Å3_per_atom": 14.7, "magnetic_order": "antiferromagnetic", "kind_of_order_is_decided_in_this_method": true, "net_moment_μB_per_formula_unit": 0.0, "formation_energy_with_spin_orbit_eV_per_atom": -0.28, "band_gap_with_spin_orbit_eV": 0.0, "states_at_fermi_level_with_spin_orbit_per_eV_per_atom": 0.26, "dimensions_of_bonding": 3, "is_polar": false, "nearest_neighbours_Å": {"Fe–Pd": 2.69, "Pd–Pd": 2.74, "Ta–Pd": 2.74}, "neighbours": {"Ta": "12 Pd (8 at 2.74 and 4 at 2.75 Å) [cuboctahedron]", "Fe": "12 Pd (4 at 2.69, 4 at 2.75 and 4 at 2.82 Å) [cuboctahedron]", "Pd1": "8 Pd at 2.74 Å and 4 Ta at 2.75 Å [cuboctahedron]", "Pd2": "4 Fe at 2.69 Å and 8 Pd (4 at 2.75 and 4 at 2.76 Å) [cuboctahedron]", "Pd3": "4 Fe at 2.75 Å and 8 Pd (4 at 2.75 and 4 at 2.76 Å) [cuboctahedron]", "Pd4": "2 Ta at 2.74 Å, 8 Pd (2 at 2.74 and 6 at 2.75 Å) and 2 Fe at 2.82 Å [cuboctahedron]"}, "shortest_distances_of_other_pairs_Å": {"Fe–Fe": 3.71, "Ta–Ta": 3.89, "Ta–Fe": 3.98}, "lowest_mixture_of_other_formulas": [{"formula": "TaFePd6", "space_group": "P4/mmm", "share_of_atoms": 0.5, "formation_energy_eV_per_atom": -0.346, "structure_is_from": "Alexandria"}, {"formula": "FePd2", "space_group": "I4/mmm", "share_of_atoms": 0.312, "formation_energy_eV_per_atom": -0.161, "structure_is_from": "Alexandria"}, {"formula": "TaPd8", "space_group": "I4/mmm", "share_of_atoms": 0.188, "formation_energy_eV_per_atom": -0.328, "structure_is_from": "OQMD"}], "energy_above_that_mixture_meV_per_atom": 3}, "notes_on_the_results": {"notes": ["In its magnetic order, a distortion strains the crystal by up to 0.3%, which is averaged out in the structure that is given."]}, "run_times": {"relaxation_and_ground_state": ["The learned potential PET-OMat, first guess at the structure, which DFT may not use (12 atoms): 10 s on 4 vCPUs (AMD EPYC).", "r²SCAN single point, 8 runs (12 atoms): from 14 s (50 k-points, spin-polarised) to 42 s (243 k-points, spin-polarised, light settings) on 4 vCPUs, summing to 3.8 min.", "r²SCAN single point, 13 runs (spin-polarised): from 11 s (24 atoms, 100 k-points, light settings) to 51 s (24 atoms, 270 k-points) on 16 vCPUs, summing to 4.2 min.", "r²SCAN relaxation, 2 runs (spin-polarised): 18 s (12 atoms, 200 k-points, 5 steps) and 25 s (24 atoms, 120 k-points, 4 steps) on 16 vCPUs.", "r²SCAN single point with band energies (24 atoms, 270 k-points, bands at 120 k-points, spin-polarised): 99 s on 16 vCPUs (AMD EPYC).", "r²SCAN single point with density of states (24 atoms, 48 k-points, 384-point k-mesh for the density of states, spin-polarised): 31 s on 16 vCPUs (AMD EPYC).", "r²SCAN+SOC single point with density of states (24 atoms, 48 k-points, 384-point k-mesh for the density of states): 4.2 min on 16 vCPUs (Intel Xeon).", "Together these used 3.3 vCPU-hours."]}}